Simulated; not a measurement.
{"formula": "Sc12PdIn3", "space_group": "P4/mmm", "property": "magnetic moments under pressure", "method": {"name": "r²SCAN, from cells of slightly less and more volume with the shape and atoms relaxed, at 0 K", "program": "dft", "known_error": "In our tests of r²SCAN on three strongly magnetic metals, the net moment's fall with pressure was within 12% of the measured one in two of them, but three times too small in YFe₂, and in 29 crystals whose d ln m/d ln V was 1 or more, another meta-GGA found no magnetic order in half, and typically differed by a factor of two in the rest."}, "notes": ["The remaining notes are on the crystal's structure and ground state.", "r²SCAN can give a metal moments that are too large, or that the real one lacks, and can choose the wrong order."], "caution": "The crystal's structure or ground state is in some doubt; see the notes after the results.", "values": {"log_moment_slope_with_log_volume": 0.38, "hydrostatic_bulk_modulus_GPa": 68.0}, "structure": {"cell": {"a": 4.535, "c": 17.512}, "sites": [["Sc", "1a", 0, 0, 0], ["Sc", "1b", 0, 0, 0.5], ["Sc", "2g", 0, 0, 0.2409], ["Sc", "4i", 0, 0.5, 0.1117], ["Sc", "4i", 0, 0.5, 0.3711], ["Pd", "1c", 0.5, 0.5, 0], ["In", "1d", 0.5, 0.5, 0.5], ["In", "2h", 0.5, 0.5, 0.2422]], "relaxed_in": "r²SCAN", "starting_structure": "a calculated one from the Alexandria database"}, "ground_state": {"method": "r²SCAN", "program": "dft", "energy_above_hull_meV_per_atom": 73, "magnetic_order": "ferromagnetic", "kind_of_order_is_decided_in_this_method": false}, "notes_on_the_results": {"notes": ["With 2% less and more volume (steps of 0.02 in ln V), and the shape and atoms relaxed, in the same magnetic order, the pressure changes by +1.41 and −1.31 GPa, which is a bulk modulus of 68.0 GPa. Each 1% of volume changes a by 0.36% and c by 0.28%.", "The integral of the spin density's size, which is 0.39 μB per atom, changes by −0.69% when squeezed and by +0.83% when stretched, so d ln m/d ln V is 0.38. The net moment changes by −0.045 and +0.056 μB per formula unit.", "The remaining notes are on the crystal's structure and ground state.", "The magnetic order is undecided, since the lowest states are too close to rank with confidence."]}, "run_times": {"this_property": ["r²SCAN relaxation in a fixed cell, 7 runs (16 atoms, 256 k-points, spin-polarised): from 56 s (2 steps) to 90 s (3 steps) on 16 vCPUs (Intel Xeon), summing to 8.3 min."]}}